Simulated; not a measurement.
{"formula": "NaFeO2", "space_group": "P4_12_12", "property": "vacancy", "of": {"defect": "O vacancy", "charge": 0}, "method": {"name": "r²SCAN+U (U = 2.5 eV on Fe) supercell, relaxed in a fixed cell", "program": "dft", "known_error": ""}, "notes": ["It is in an antiferromagnetic supercell of 64 atoms that repeats every 10.7 Å.", "With a U, the energy of elemental O has a shift that is fitted to measured formation enthalpies.", "In the compound the chemical potential of O is at most its element's, and wherever it is lower, the vacancy costs less by as much.", "Only the neutral defect was calculated, though in a crystal with a gap a charged one may cost less.", "The remaining notes are on the crystal's structure and ground state.", "A real form can lie above another if it is made at high pressure or temperature. DFT can also misrank two forms, as r²SCAN puts rutile above anatase, and hcp Co above bcc.", "In our tests on oxides, the gap in r²SCAN with a U missed measured ones by 0.5 eV on average, and was about as often too wide as too narrow.", "r²SCAN+U can choose the wrong magnetic order, or give one to a crystal that really has none."], "values": {"formation_energy_with_its_atom_put_in_its_element_eV": 4.11, "element_as": "O₂'s fitted energy", "change_of_net_moment_muB": 0.0}, "structure": {"cell": {"a": 5.562, "c": 7.185}, "sites": [["Na", "4a", 0.198, 0.198, 0], ["Fe", "4a", 0.8141, 0.8141, 0], ["O", "8b", 0.1464, 0.7783, 0.9636]], "relaxed_in": "r²SCAN+U (U = 2.5 eV on Fe)", "starting_structure": "a calculated one from the Materials Project"}, "ground_state": {"method": "r²SCAN+U", "program": "dft", "energy_above_hull_meV_per_atom": 10, "magnetic_order": "antiferromagnetic"}, "notes_on_the_results": {"notes": ["Relaxing moves the nearest atoms: 2 Fe by 0.28 to 0.39 Å outwards. The distances that shorten by 0.4 Å or more, to under 3.6 Å, are 1 Na–O from 3.25 to 2.58 Å and 1 Na–O from 3.25 to 2.74 Å.", "The crystal's gap in r²SCAN+U is 3.53 eV, and the vacancy leaves 2.0 electrons in it, about 0.7 eV above the valence band. Further filled levels lie up to about 0.2 eV above the valence band.", "Taken as a simple anion's, the vacancy frees two electrons. A U can hold them on single atoms, so relaxations were started with them on chosen atoms, and with none chosen. In the lowest, they go mainly to 2 Fe at 1.9 Å from the empty site. The moment within those atoms' spheres is 3.2 μB, against 3.7 in the crystal. Every start ended in that state. Other placements may be lower.", "A learned potential (PET-OMat) gave DFT its first guess, and found no other low minimum by pushing the atoms around this vacancy.", "The remaining notes are on the crystal's structure and ground state.", "The crystal lies 10 meV per atom above another structure of this formula, one from the Materials Project in space group R-3m."]}, "run_times": {"this_property": ["The learned potential PET-OMat, relaxations of a supercell with a vacancy (63 atoms, 1 defect position): 79 s on 16 vCPUs (AMD EPYC).", "r²SCAN+U relaxation in a fixed cell, 4 runs (2×2×2 k-mesh, spin-polarised): from 44 s (64 atoms, 5 steps) to 70 s (63 atoms, 6 steps) on 16 vCPUs (AMD EPYC), summing to 4.0 min.", "r²SCAN+U single point, 2 runs (16 atoms, spin-polarised): 13 s (32 k-points) and 20 s (64 k-points) on 4 vCPUs (AMD EPYC).", "r²SCAN+U single point (63 atoms, 16 k-points, spin-polarised): 54 s on 16 vCPUs (AMD EPYC).", "Together these used 1.7 vCPU-hours.", "Its runs, timed or not, include those on the perfect crystal, but not any shared ones behind its element's energy."]}}